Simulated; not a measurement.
{"formula": "Ca2V2O7(O2)", "space_group": "C2/c", "property": "orbital make-up of the electronic states", "method": {"name": "r²SCAN, with Löwdin's projections of the states", "program": "our DFT code", "known_error": "In our tests on 61 crystals, our DFT code and VASP agreed within 0.05 eV on a centre and 1 point on a share nine times in ten, but another choice of orbitals often changes a share by 10 to 60% of itself, and typically moves a centre by 0.1 eV, or by 0.3 for an early metal's d and 0.7 for a metal's p."}, "notes": ["Our DFT code projects the states on free atoms' orbitals, made orthogonal by Löwdin's method, and our own script averages over energy, so counts and shares are approximate.", "A shell's centre is the mean energy of the middle 80% of its filled states, over all its element's atoms, and its marks are the means around their 10% and 90% points. Its count includes its share of the bonds, so a formally empty shell has one too.", "What a shell has below the lowest energy that is counted, as in the 2s bands of N, O and F, is left out, so its count can be short.", "Energies are from the valence-band top, and states are counted down to −12 eV. A shell may have gaps between its marks, so its centre is a mean and needn't be a level. Weight in a distant band can pull a mark far out, and the centre too.", "The shares of the highest filled and the lowest empty state are means over any states that are degenerate with them. Those within 0.3 eV can differ, since a flatter band nearby can outweigh that state.", "The rest of the states lies in shells that aren't named, such as most elements' outer s, or in no orbital, as between the atoms. Most metals' empty p shells aren't projected on, so their neighbours' counts and shares take in part of that weight.", "The empty d shell of Ca is projected on for the shares, and not for the counts.", "The d shell of Ca is wide enough to take in part of the neighbours' states, so its weight in the filled states can be too high.", "The remaining notes are on the crystal's structure and ground state.", "Where the moments lie on non-metals, the gap in r²SCAN can be far narrower than a hybrid functional's.", "r²SCAN can choose the wrong magnetic order, or give one to a crystal that really has none."], "caution": "The crystal's structure or ground state is in some doubt; see the notes after the results.", "values": {"filled_shells": {"V 3d": {"electrons_per_atom": 2.9, "centre_eV": -2.8, "lower_mark_eV": -3.7, "upper_mark_eV": -1.9}, "O 2p": {"electrons_per_atom": 4.7, "centre_eV": -2.01, "lower_mark_eV": -5.5, "upper_mark_eV": -0.3}}, "shares_within_0.3_eV_of_the_valence_band_top_percent": {"O 2p": 97, "Ca 3d": 1, "V 3d": 1, "the rest": 1}, "shares_within_0.3_eV_of_the_conduction_band_bottom_percent": {"O 2p": 97, "Ca 3d": 1, "V 3d": 1, "the rest": 2}, "shares_of_the_highest_filled_state_percent": {"O 2p": 98, "the rest": 1}, "shares_of_the_lowest_empty_state_percent": {"O 2p": 95, "Ca 3d": 2, "V 3d": 1, "the rest": 2}}, "structure": {"cell": {"a": 15.507, "b": 6.539, "c": 8.465, "beta": 114.43}, "sites": [["Ca", "8f", 0.2262, 0.0899, 0.298], ["V", "8f", 0.1206, 0.3845, 0.8524], ["O", "4e", 0, 0.5373, 0.25], ["O", "8f", 0.0368, 0.0988, 0.314], ["O", "8f", 0.1459, 0.2813, 0.0459], ["O", "8f", 0.1484, 0.2214, 0.7256], ["O", "8f", 0.2002, 0.4194, 0.3922]], "relaxed_in": "r²SCAN", "starting_structure": "a calculated one from the Alexandria database"}, "ground_state": {"method": "r²SCAN", "program": "our DFT code", "energy_above_hull_meV_per_atom": 33, "magnetic_order": "antiferromagnetic", "kind_of_order_is_decided_in_this_method": false}, "notes_on_the_results": {"notes": ["The remaining notes are on the crystal's structure and ground state.", "The magnetic order is undecided, since the lowest states are too close to rank with confidence.", "The gap depends on the order: in r²SCAN and on the same k-points, another state, with a net moment of 2.0 μB per formula unit, has a gap that is 0.05 eV narrower."]}, "run_times": {"this_property": ["Our DFT code, r²SCAN single point with density of states, 2 runs (26 atoms, 100 k-points, 800-point k-mesh for the density of states, spin-polarised): 4.7 to 6.3 min each on 16 vCPUs (AMD EPYC).", "Of these, the runs added for the analysis of the shells (methods run: r²SCAN) used 1.7 vCPU-hours.", "Of these, the runs added for the analysis of the band edges (methods run: r²SCAN) used 76 vCPU-minutes.", "A calculation may also rest on runs that weren't added for it."]}}